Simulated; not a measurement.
{"formula": "ThCoGa", "space_group": "P-62m", "property": "plasma frequency and Fermi velocity", "method": {"name": "r²SCAN", "program": "The DFT code and BoltzTraP2 26.3.1", "known_error": "In our tests on 28 metals, its plasma frequencies missed the measured ones by 13% in the median and were mostly too high, most of all in the magnets Fe and FeSn, at 1.7 and 2.6 times the measured."}, "notes": ["BoltzTraP2 interpolated the bands from 126 irreducible k-points. The sums over the Fermi surface are at 300 K, without spin–orbit coupling. The plasma frequency is Drude's, unscreened. All electrons are taken to have one mean free path λ, which isn't calculated. Correlations that make electrons heavier are left out.", "The remaining notes are on the crystal's structure and ground state.", "r²SCAN puts the magnetic metals Cr, Fe and Co too low in energy beside many of their compounds, so one that has been made can seem unstable, most of all where that element is among its competing phases."], "values": {"plasma_frequency_eV": 3.01, "rms_fermi_velocity_1e5_m_per_s": 3.14, "resistivity_times_mean_free_path_1e-16_ohm_m2": 17.8, "lowest_plasma_frequency_eV": 2.63, "highest_plasma_frequency_eV": 3.65, "resistivity_times_mean_free_path_along_best_axis_1e-16_ohm_m2": 12.5, "resistivity_times_mean_free_path_along_worst_axis_1e-16_ohm_m2": 22.5}, "structure": {"cell": {"a": 6.957, "c": 3.979}, "sites": [["Th", "3f", 0.4199, 0, 0], ["Co", "1a", 0, 0, 0], ["Co", "2d", "1/3", "2/3", 0.5], ["Ga", "3g", 0.7715, 0, 0.5]], "relaxed_in": "r²SCAN", "starting_structure": "a calculated one from the Open Quantum Materials Database"}, "ground_state": {"method": "r²SCAN", "program": "dft", "energy_above_hull_meV_per_atom": 25, "magnetic_order": "none"}, "notes_on_the_results": {"notes": ["The plasma frequency is 2.63 eV in the ab plane and 3.65 along c, with a root mean square of 3.01. On their own k-mesh, these sums have 0.65 states per eV and atom at the Fermi level.", "The resistivity times λ is 22.5 × 10⁻¹⁶ Ω m² in the ab plane and 12.5 along c, with a harmonic mean of 17.8.", "The remaining notes are on the crystal's structure and ground state.", "The crystal lies 25 meV per atom above another structure of this formula, one built by analogy with a form of CeCoGa, in space group C2/m."]}, "run_times": {"this_property": ["r²SCAN single point with band energies (9 atoms, 360 k-points, bands at 56 k-points): 29 s on 4 vCPUs (AMD EPYC).", "r²SCAN single point with band energies, 2 runs (9 atoms, 360 k-points): 13 s (bands at 126 k-points) and 22 s (bands at 320 k-points) on 16 vCPUs (AMD EPYC).", "BoltzTraP2, band interpolation and Boltzmann transport, 2 runs (9 atoms, 7 bands): 3 s (126 irreducible k-points) and 4 s (56 irreducible k-points) on 4 vCPUs (AMD EPYC).", "Together these used 12 vCPU-minutes."]}}